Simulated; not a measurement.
{"formula": "K5Ti3F14", "space_group": "P4/mnc", "property": "phonon spectrum", "method": {"name": "harmonic phonons by finite displacements in r²SCAN+U", "program": "Our DFT code for the forces and phonopy 4.13 for the interpolation, with our own scripts for the force constants and sums", "known_error": "In our tests of r²SCAN, 11 of 136 crystals with a measured structure had an imaginary mode, and in 7 crystals whose lowest mode was at 20i to 73i cm⁻¹, VASP's lay within 9 cm⁻¹ of it."}, "notes": ["The force constants are from frozen waves at 6 distinct wavevectors, on a superlattice that is at least 15 Å across.", "The LO–TO splitting is from Born charges and ε∞ found by perturbation theory in our DFT code with PBEsol+U, on the crystal as relaxed in PBEsol+U, with a U of 4 eV on Ti, so the longitudinal modes and the highest frequency are less sure than the rest.", "The zone's boundary is listed only where a wave doubles the cell.", "The dispersion's lines are in the reciprocal axes of the conventional cell, and run from Γ up to the wave that doubles the primitive cell. A point with * is interpolated, which is least sure for the lowest branches, and can make a real mode imaginary. At ζ = 0 the longitudinal modes have their shift for that direction. Only the lowest and the highest modes are listed, and … stands for the rest.", "A negative frequency is an imaginary one.", "The remaining notes are on the crystal's structure and ground state.", "In our tests on five chlorides and bromides, the gap in r²SCAN with a U was up to 1.5 eV too narrow. We have tested no fluoride, whose gap may be several eV too narrow.", "r²SCAN+U can choose the wrong magnetic order, or give one to a crystal that really has none.", "A U can give moments to a compound with one d electron that really has none, as it does the metal SrVO₃, and VO₂, whose ions really pair."], "caution": "Some of these results are doubtful; see the notes after them.", "values": {"has_imaginary_modes": null, "highest_frequency_cm-1": 592, "optical_frequencies_at_gamma_cm-1": [28, 28, 30, 39, 42, 42, 53, 53, 62, 62, 65, 65, 67, 72, 72, 75, 75, 75, 80, 80, 82, 86, 87, 87, 91, 92, 98, 100, 100, 101, 107, 110, 110, 114, 114, 116, 118, 124, 133, 133, 144, 152, 152, 157, 161, 163, 166, 166, 166, 171, 172, 172, 175, 175, 175, 177, 184, 187, 191, 192, 192, 203, 204, 204, 206, 207, 207, 216, 216, 218, 220, 220, 221, 224, 231, 236, 238, 238, 241, 244, 250, 251, 253, 253, 258, 258, 260, 260, 267, 268, 269, 274, 279, 279, 281, 282, 286, 288, 288, 305, 305, 416, 416, 418, 418, 420, 434, 449, 449, 469, 473, 473, 473, 473, 480, 481, 485, 508, 508, 511, 512, 512, 532, 532, 536, 539, 552, 552, 590], "frequencies_at_zone_boundary_cm-1": {"M": [-15, -15, 52, 52, 53, 53, 53, 53, 53, 53, 62, 62, 64, 64, 72, 72, 73, 73, 73, 73, 91, 91, 92, 92, 98, 98, 100, 100, 104, 104, 107, 107, 109, 109, 113, 113, 114, 114, 124, 124, 126, 126, 143, 143, 147, 147, 151, 151, 153, 153, 159, 159, 162, 162, 163, 163, 182, 182, 186, 186, 187, 187, 193, 193, 200, 200, 212, 212, 222, 222, 223, 223, 226, 226, 226, 226, 229, 229, 231, 231, 231, 231, 241, 241, 255, 255, 262, 262, 265, 265, 268, 268, 270, 270, 275, 275, 289, 289, 317, 317, 330, 330, 337, 337, 337, 337, 346, 346, 429, 429, 456, 456, 465, 465, 474, 474, 474, 474, 505, 505, 508, 508, 517, 517, 557, 557, 557, 557, 562, 562, 575, 575], "A": [29, 29, 48, 48, 54, 54, 56, 56, 56, 56, 58, 58, 64, 64, 64, 64, 68, 68, 74, 74, 92, 92, 97, 97, 99, 99, 99, 99, 102, 102, 108, 108, 108, 108, 118, 118, 123, 123, 123, 123, 134, 134, 134, 134, 136, 136, 136, 136, 155, 155, 167, 167, 167, 167, 169, 169, 182, 182, 182, 182, 191, 191, 195, 195, 195, 195, 207, 207, 221, 221, 223, 223, 224, 224, 229, 229, 229, 229, 232, 232, 234, 234, 234, 234, 257, 257, 257, 257, 271, 271, 271, 271, 275, 275, 276, 276, 289, 289, 309, 309, 333, 333, 333, 333, 337, 337, 350, 350, 436, 436, 458, 458, 458, 458, 474, 474, 494, 494, 494, 494, 500, 500, 506, 506, 560, 560, 560, 560, 570, 570, 570, 570], "X": [31, 31, 41, 41, 44, 44, 47, 47, 54, 54, 56, 56, 62, 62, 62, 62, 71, 71, 74, 74, 79, 79, 84, 84, 91, 91, 101, 101, 102, 102, 105, 105, 109, 109, 111, 111, 126, 126, 127, 127, 127, 127, 137, 137, 137, 137, 145, 145, 160, 160, 167, 167, 171, 171, 174, 174, 178, 178, 185, 185, 187, 187, 198, 198, 198, 198, 204, 204, 206, 206, 216, 216, 226, 226, 229, 229, 236, 236, 237, 237, 242, 242, 246, 246, 255, 255, 257, 257, 263, 263, 267, 267, 267, 267, 268, 268, 283, 283, 291, 291, 305, 305, 334, 334, 344, 344, 419, 419, 426, 426, 457, 457, 464, 464, 474, 474, 474, 474, 490, 490, 518, 518, 531, 531, 539, 539, 541, 541, 557, 557, 578, 578], "Z": [33, 33, 33, 33, 35, 35, 45, 45, 45, 45, 58, 58, 60, 60, 60, 60, 67, 67, 67, 67, 84, 84, 86, 86, 86, 86, 88, 88, 102, 102, 103, 103, 106, 106, 106, 106, 116, 116, 127, 127, 127, 127, 134, 134, 151, 151, 161, 161, 161, 161, 169, 169, 169, 169, 170, 170, 173, 173, 189, 189, 191, 191, 196, 196, 196, 196, 206, 206, 213, 213, 213, 213, 227, 227, 228, 228, 231, 231, 231, 231, 242, 242, 245, 245, 257, 257, 257, 257, 260, 260, 265, 265, 278, 278, 278, 278, 280, 280, 284, 284, 288, 288, 288, 288, 418, 418, 418, 418, 425, 425, 449, 449, 473, 473, 473, 473, 475, 475, 496, 496, 510, 510, 522, 522, 522, 522, 538, 538, 552, 552, 592, 592], "R": [40, 40, 42, 42, 47, 47, 52, 52, 53, 53, 56, 56, 56, 56, 66, 66, 69, 69, 71, 71, 82, 82, 86, 86, 88, 88, 100, 100, 103, 103, 106, 106, 110, 110, 110, 110, 117, 117, 126, 126, 131, 131, 133, 133, 147, 147, 149, 149, 156, 156, 163, 163, 164, 164, 175, 175, 177, 177, 189, 189, 195, 195, 196, 196, 199, 199, 204, 204, 205, 205, 217, 217, 223, 223, 228, 228, 238, 238, 239, 239, 240, 240, 244, 244, 255, 255, 258, 258, 262, 262, 267, 267, 268, 268, 280, 280, 282, 282, 292, 292, 298, 298, 334, 334, 345, 345, 419, 419, 426, 426, 458, 458, 459, 459, 474, 474, 486, 486, 503, 503, 504, 504, 520, 520, 537, 537, 547, 547, 558, 558, 580, 580]}, "dispersion_cm-1": {"(ζ, 0, 0)": {"ζ = 0": [0, 0, 0, 28, 28, 30, 39, 42, 42, 53, 54, 62, 62, 65, 67, 72, 72, 74, 75, 75, 75, "…", 539, 552, 552, 590, 590], "ζ = 1/4*": [24, 25, 29, 32, 37, 42, 45, 48, 49, 54, 55, 57, 58, 63, 68, "…", 547, 557, 560, 574, 588], "ζ = 1/2": [31, 31, 41, 41, 44, 44, 47, 47, 54, 54, 56, 56, 62, 62, 62, 62, 71, 71, 74, 74, 79, 79, 84, 84, 91, 91, 101, 101, 102, 102, "…", 531, 531, 539, 539, 541, 541, 557, 557, 578, 578]}, "(ζ, ζ, 0)": {"ζ = 0": [0, 0, 0, 28, 28, 30, 39, 42, 42, 53, 54, 62, 62, 65, 67, 72, 72, 74, 75, 75, 75, "…", 539, 552, 552, 590, 590], "ζ = 1/4*": [19, 22, 36, 40, 42, 48, 50, 51, 54, 54, 60, 60, 61, 62, 69, 71, "…", 552, 560, 562, 564, 583], "ζ = 1/2": [-15, -15, 52, 52, 53, 53, 53, 53, 53, 53, 62, 62, 64, 64, 72, 72, 73, 73, 73, 73, 91, 91, 92, 92, 98, 98, 100, 100, 104, 104, "…", 517, 517, 557, 557, 557, 557, 562, 562, 575, 575]}, "(0, 0, ζ)": {"ζ = 0": [0, 0, 0, 28, 28, 30, 39, 42, 42, 53, 53, 62, 62, 65, 65, 69, 72, 72, 75, 75, 75, 80, 80, 82, 86, "…", 539, 552, 552, 590, 590], "ζ = 1/4*": [17, 17, 32, 32, 34, 34, 38, 42, 42, 49, 49, 63, 63, 63, 63, 66, 66, 72, 73, 73, 74, 82, 82, 86, 88, 88, "…", 539, 552, 552, 591, 591], "ζ = 1/2": [33, 33, 33, 33, 35, 35, 45, 45, 45, 45, 58, 58, 60, 60, 60, 60, 67, 67, 67, 67, 84, 84, 86, 86, 86, 86, 88, 88, 102, 102, 103, 103, 106, 106, 106, 106, 116, 116, 127, 127, 127, 127, 134, 134, "…", 510, 510, 522, 522, 522, 522, 538, 538, 552, 552, 592, 592]}}, "density_of_states": {"bin_width_cm-1": 40, "percent_of_modes": [3, 13, 13, 9, 12, 12, 11, 5, 1, 2, 3, 5, 5, 5, 2], "percent_imaginary": "<0.1"}, "mean_frequency_cm-1": null, "zero_point_energy_meV_per_atom": null, "vibrational_entropy_J_per_K_mol_atoms": null, "isochoric_heat_capacity_J_per_K_mol_atoms": null}, "structure": {"cell": {"a": 7.744, "c": 11.601}, "sites": [["K", "2a", 0, 0, 0], ["K", "8g", 0.2143, 0.7143, 0.25], ["Ti", "2b", 0, 0, 0.5], ["Ti", "4c", 0, 0.5, 0], ["F", "4e", 0, 0, 0.3336], ["F", "8h", 0.2514, 0.576, 0], ["F", "16i", 0.0458, 0.3206, 0.1147]], "relaxed_in": "r²SCAN+U (U = 1.4 eV on Ti)", "starting_structure": "a calculated one from the Materials Project"}, "ground_state": {"method": "r²SCAN+U", "program": "our DFT code", "energy_above_hull_meV_per_atom": 0, "magnetic_order": "ferromagnetic", "kind_of_order_is_decided_in_this_method": false}, "notes_on_the_results": {"notes": ["It isn't settled whether any mode is imaginary. The lowest calculated mode is 15i cm⁻¹ at M. That mode's stiffness is within the calculation's noise of zero. It has 78% of its kinetic energy on F and 16% on K. F moves furthest.", "The optical frequencies at Γ are without the shift of the longitudinal modes, which takes none above the highest.", "The sums over the modes don't count as values, since they need every mode to be real, which is in doubt. With every imaginary mode taken as a real one of the same size, the sums over the zone give a mean frequency of 233 cm⁻¹, a zero-point energy of 43.4 meV per atom, and at 298 K an entropy of 29.8 and a heat capacity of 21.8 J/(K·mol of atoms). The lowest gap in the spectrum runs from 436 to 449 cm⁻¹.", "The forces are those of its calculated ferromagnetic order at 0 K.", "The remaining notes are on the crystal's structure and ground state.", "The magnetic order is undecided, since the lowest states are too close to rank with confidence."]}, "run_times": {"this_property": ["Our DFT code, r²SCAN+U single point, 89 runs (spin-polarised): from 24 s (44 atoms, 32 k-points) to 7.5 min (88 atoms, 16 k-points) on 16 vCPUs, summing to 3.9 h.", "Our DFT code, PBEsol+U single point, 2 runs (44 atoms, 18 k-points, spin-polarised): 23 to 38 s each on 4 vCPUs (Intel Xeon).", "Our DFT code, PBEsol+U single point (44 atoms, 64 k-points, spin-polarised): 27 s on 16 vCPUs (AMD EPYC).", "Our DFT code, PBEsol+U search for the lowest filling of the orbitals (44 atoms, 4 k-points, spin-polarised, light settings): 4.8 min on 4 vCPUs (Intel Xeon).", "Our DFT code, PBEsol+U relaxation (44 atoms, 18 k-points, spin-polarised, 5 steps): 12 s on 16 vCPUs (AMD EPYC).", "Our DFT code, PBEsol+U single point with band energies, 2 runs (44 atoms, 64 k-points, spin-polarised): 23 s (bands at 26 k-points) and 57 s (bands at 25 k-points) on 16 vCPUs.", "Our DFT code, PBEsol+U DFPT permittivity and Born charges with their ground state (44 atoms, 18 k-points, further k-points of its own for the field's response, spin-polarised): 1.9 min on 16 vCPUs (AMD EPYC).", "phonopy, phonon spectrum and thermal properties from given force constants (44 atoms): 19 s on 4 vCPUs (Intel Xeon).", "phonopy, phonon density of states from given force constants (44 atoms): 3 s on 4 vCPUs (Intel Xeon).", "phonopy, phonon dispersion from given force constants (44 atoms): 3 s on 4 vCPUs (Intel Xeon).", "Together these used 64 vCPU-hours."]}}